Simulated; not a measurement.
{"formula": "CuMoO4", "space_group": "P-1", "property": "surface energy and band edges", "of": {"face": "(0 1 -1)", "termination": "3 O, with O at 0.14 Å beneath it as cut"}, "method": {"name": "r²SCAN on a slab", "program": "dft", "known_error": "Magnets with a gap are untested, and on ten faces of other crystals ionisation energies were on average 0.8 eV too low in r²SCAN and 0.4 eV off in HSE06, and up to 1.7 and 1.1 too low."}, "notes": ["The slab was started in the crystal's magnetic order, and no other was tried at the face.", "The moments are sizes, for each element's outermost atoms, however deep those lie. Each is within a sphere whose radius is about 0.4 of its atom's shortest bond, so a change in that bond at the face changes the value by that alone.", "The cut breaks 9.0 Mo–O (2.51 to 2.56 Å) and 3.0 Cu–O (2.46 Å) bonds per nm², besides 6.0 Cu–O (2.59 Å) contacts, for the two new faces together.", "The slab's atoms weren't shaken in DFT, so any distortion that orders the orbitals at the face may have been missed. In our tests with a U on six faces whose ions have a choice of orbitals, shaking lowered two surface energies, by 12 and 23%.", "The slab is bare and stoichiometric. A learned potential (PET-OMat) chose its cut and starting positions, from which r²SCAN relaxed it, with its middle held. A reconstruction may have been missed.", "The remaining notes are on the crystal's structure and ground state.", "A real form can lie above another if it is made at high pressure or temperature. DFT can also misrank two forms, as r²SCAN puts rutile above anatase, and hcp Co above bcc.", "r²SCAN can choose the wrong magnetic order, or give one to a crystal that really has none."], "caution": "The crystal's structure or ground state is in some doubt; see the notes after the results.", "structure": {"cell": {"a": 6.279, "b": 8.024, "c": 9.734, "alpha": 103.87, "beta": 103.17, "gamma": 94.8}, "sites": [["Cu", "2i", 0.0722, 0.4723, 0.1669], ["Cu", "2i", 0.2171, 0.2353, 0.9349], ["Cu", "2i", 0.4049, 0.8044, 0.4949], ["Mo", "2i", 0.0833, 0.1211, 0.3893], ["Mo", "2i", 0.2859, 0.8773, 0.1493], ["Mo", "2i", 0.4334, 0.4603, 0.7249], ["O", "2i", 0.0044, 0.074, 0.7727], ["O", "2i", 0.0436, 0.2835, 0.3065], ["O", "2i", 0.0611, 0.7042, 0.0219], ["O", "2i", 0.1386, 0.8917, 0.5251], ["O", "2i", 0.1979, 0.4545, 0.7957], ["O", "2i", 0.2933, 0.024, 0.0496], ["O", "2i", 0.2912, 0.657, 0.3018], ["O", "2i", 0.3191, 0.2438, 0.5582], ["O", "2i", 0.3459, 0.412, 0.1147], ["O", "2i", 0.3748, 0.0314, 0.344], ["O", "2i", 0.3955, 0.6025, 0.6195], ["O", "2i", 0.4731, 0.2225, 0.8601]], "relaxed_in": "r²SCAN", "starting_structure": "a measured one from the Crystallography Open Database", "slab": {"atoms": 108, "thickness_A": 20.6, "surface_cell": {"a": 6.28, "b": 11.03, "gamma": 74.8}}}, "values": {"surface_energy_J_per_m2": 0.24, "ionisation_energy_eV": 6.23, "electron_affinity_eV": 5.07, "gap_at_face_eV": 1.16, "tensile_surface_stress_averaged_over_directions_N_per_m": 1.6, "outer_atoms_move_out_from_slab_middle_A": {"O": -0.06}, "moment_within_spheres_of_topmost_atoms_μB": {"Cu": 0.62}, "their_moment_within_spheres_in_the_crystal_μB": {"Cu": 0.64}}, "ground_state": {"method": "r²SCAN", "program": "dft", "energy_above_hull_meV_per_atom": 16, "magnetic_order": "antiferromagnetic", "kind_of_order_is_decided_in_this_method": false}, "notes_on_the_results": {"notes": ["A calculation of the band edges in HSE06 failed.", "Another cut of this face gives 0.2 J/m².", "The remaining notes are on the crystal's structure and ground state.", "The crystal lies 16 meV per atom above another structure of this formula, a measured one (COD 1535336) in space group P-1 too but with its atoms arranged differently.", "The magnetic order is undecided, since the lowest states are too close to rank with confidence.", "The gap depends on the order: in r²SCAN and on the same k-points, another state, with a net moment of 0.3 μB per formula unit, has a gap that is 0.06 eV narrower.", "Without a U, the gap in r²SCAN of a compound with moments on an open d shell can be several times too narrow."]}, "run_times": {"this_property": ["The learned potential PET-OMat, first guess at the structure, which DFT may not use (36 atoms): 16 s on 4 vCPUs (AMD EPYC).", "The learned potential PET-OMat, screening and relaxations of candidate slabs, 4 runs: from 2.1 min (at most 96 atoms, 1 face) to 18 min (at most 200 atoms, 9 faces) on 16 vCPUs (AMD EPYC), summing to 30 min.", "r²SCAN relaxation in a fixed cell, 10 runs (spin-polarised, cell with vacuum): from 79 s (72 atoms, 6 k-points, 5 steps) to 10 min (108 atoms, 12 k-points, 9 steps) on 16 vCPUs (AMD EPYC), summing to 40 min.", "r²SCAN single point, 18 runs (spin-polarised): from 38 s (36 atoms, 32 k-points) to 6.6 min (108 atoms, 15 k-points, cell with vacuum) on 16 vCPUs, summing to 42 min.", "r²SCAN single point with band energies, 6 runs (spin-polarised): from 30 s (36 atoms, 20 k-points, bands at 1 k-point) to 9.1 min (108 atoms, 20 k-points, bands at 20 k-points, cell with vacuum) on 16 vCPUs (AMD EPYC), summing to 36 min.", "HSE06 single point with band energies (36 atoms, 20 k-points, bands at 7 k-points, spin-polarised): 2.6 min on 32 vCPUs (AMD EPYC).", "HSE06 single point, 3 runs (72 atoms, spin-polarised, cell with vacuum): from 64 min (4 k-points) to 96 min (6 k-points) on 32 vCPUs (AMD EPYC), summing to 3.9 h.", "HSE06 single point, unfinished, 2 runs (72 atoms, spin-polarised, cell with vacuum): 5.0 h (4 k-points) and 5.0 h (6 k-points) on 16 vCPUs (AMD EPYC).", "HSE06 single point, with its SCF unconverged (72 atoms, 6 k-points, spin-polarised, cell with vacuum): 12 min on 32 vCPUs (AMD EPYC).", "Together these used 331 vCPU-hours.", "These runs were for 5 cuts of its faces together."]}}